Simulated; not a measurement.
{"formula": "C12H10Cl2N2S2", "space_group": "P2_1/c", "property": "spin–orbit splittings at the band edges", "method": {"name": "r²SCAN with spin–orbit coupling", "program": "dft", "known_error": "In our tests on 11 semiconductors with no atom heavier than tellurium, r²SCAN's split-off energies were typically 5% under the measured ones (in Carrier and Wei, arXiv:cond-mat/0403409), while its gaps are usually too narrow, and its spin splittings have had only one test against measurement (Sakano et al., arXiv:1205.3005)."}, "notes": ["The bands, and so the gap, were made self-consistent with spin–orbit coupling, with no atom moved.", "The crystal has an inversion, which with time reversal keeps every level twofold, so no band's spins are split.", "Coordinates of k are in the reciprocal axes of the conventional cell.", "The remaining notes are on the crystal's structure and ground state.", "In a crystal of molecules, the gap in r²SCAN+rVV10 was typically 35 to 45% narrower than by G₀W₀ in our tests."], "structure": {"cell": {"a": 14.436, "b": 4.704, "c": 10.497, "beta": 108.66}, "sites": [["C", "4e", 0.0015, 0.0824, 0.4379], ["C", "4e", 0.1355, 0.7362, 0.2345], ["C", "4e", 0.2222, 0.596, 0.792], ["C", "4e", 0.2843, 0.5935, 0.9224], ["C", "4e", 0.3602, 0.2319, 0.3262], ["C", "4e", 0.364, 0.0945, 0.4427], ["H", "4e", 0.0088, 0.5681, 0.8614], ["H", "4e", 0.0661, 0.2206, 0.4678], ["H", "4e", 0.1173, 0.5874, 0.304], ["H", "4e", 0.2726, 0.7249, 1.0006], ["H", "4e", 0.4216, 0.1267, 0.5369], ["N", "4e", 0.084, 0.74, 0.6112], ["S", "4e", 0.261, 0.1359, 0.1915], ["Cl", "4e", 0.4408, 0.0204, 0.8057]], "relaxed_in": "r²SCAN+rVV10", "starting_structure": "a measured one from the Crystallography Open Database"}, "values": {"r²SCAN_gap_without_the_coupling_eV": 2.83, "r²SCAN_gap_with_the_coupling_eV": 2.83, "valence_top_at": "zone-boundary point k = (0, 0.5, 0)", "conduction_bottom_at": "Γ", "valence_spin_splitting_meV": 0, "valence_spin_splitting_coefficient_α_eV_Å": 0, "conduction_spin_splitting_meV": 0, "conduction_spin_splitting_coefficient_α_eV_Å": 0}, "ground_state": {"method": "r²SCAN+rVV10", "program": "dft", "energy_above_hull_meV_per_atom": 361, "magnetic_order": "none"}, "notes_on_the_results": {"notes": ["Without the coupling, neither edge is a threefold level that lies clear of the other bands, so no split-off energy is given."]}, "run_times": {"this_property": ["r²SCAN single point, 2 runs (56 atoms): 7 s (18 k-points) and 21 s (60 k-points) on 16 vCPUs (Intel Xeon).", "r²SCAN single point with band energies, 2 runs (56 atoms, 18 k-points): 17 s (bands at 34 k-points) and 20 s (bands at 55 k-points) on 16 vCPUs (Intel Xeon).", "r²SCAN+SOC single point with band energies (56 atoms, 18 k-points, with a search for the band edges over many further k-points): 29 s on 16 vCPUs (Intel Xeon).", "Together these used 25 vCPU-minutes."]}}